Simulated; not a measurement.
{"material": "amorphous SiO₂/largely crystalline HfO₂ with an oxide layer of 75% Ac and 25% Ce", "family": "dipole layers between amorphous silica and largely crystalline hafnia", "design": {"dopant": "Ac", "codopant": "Ce", "share": 25}, "added_cations_1e14_per_cm2": {"Ac": 5.44, "Ce": 1.81}, "method": "Learned potentials made this structure. NEP89 quenched the two films, and PET-MAD relaxed them, and then, with every mass set to 25 u, melted the middle of the stack at 5000 K, held it at 3200 K for 4.5 ps, cooled it to 1400 K in 9 ps and then to 100 K, and relaxed it. r²SCAN at 500 eV (PAW, Γ point, dipole correction) then relaxed it for up to 12 steps, towards 0.12 eV/Å. Atoms tagged 0 stayed where the potentials put them, and those tagged 2 moved as one body. The undoped stacks' and crystalline oxides' values were calculated beforehand in the DFT code, with the same PAW files. A threshold shift is the vacuum step of a blank, which is the same stack with a layer of HfO₂, less this stack's.", "check_against_measurements": "This method missed its check: for six elements, differences between mean shifts were 0.32 V off, where 0.25 was allowed and predicting no change gives 0.44. That supports a large change's direction, and not its size. The other quantities are unchecked. No measured shift was compared for Ac. No measured shift was compared for Ce.", "limits": "There is no silicon channel, gate metal or fixed charge, and the layer was put at the interface by hand. The potentials have no explicit long-range electrostatics. PET-MAD's energies favour large dipoles more than r²SCAN's do, so it probably exaggerates differences between layers. The slab's free faces can set its gap. The melt's height is fixed by an assumed volume for each oxide, which the added thickness mostly repeats.", "note": "This is one small glass. Its step scatters from glass to glass by 0.6 to 1.2 V, depending on the layer, so only the mean of many is a prediction. A state's shares are as the DFT code divides it among the atoms, and another division would give other shares.", "zero_of_the_shifts": "The blank only adds HfO₂ to HfO₂, which should shift nothing, yet its vacuum step lies 0.26 ± 0.05 V from that of the stack with no layer, for an unknown cause. So the zero of these shifts is unsure by about that much, and those from the blank were mostly more negative than the measured ones.", "threshold_shift_of_all_cells_V": {"mean": -0.518, "standard_error": 0.067, "cells": 126, "mean_from_the_stack_with_no_layer": -0.249}, "r2SCAN": {"vacuum_step_hafnia_less_silica_eV": 0.162, "slab_gap_eV": 1.658, "highest_filled_state_shares": {"Si": 0.0, "O": 0.95, "Hf": 0.05, "Ac": 0.0, "Ce": 0.0}, "lowest_empty_state_shares": {"Si": 0.0, "O": 0.04, "Hf": 0.0, "Ac": 0.0, "Ce": 0.96}, "threshold_shift_V": -1.67, "largest_force_left_eV_per_angstrom": 0.106, "dopants": {"Ac": {"effective_coordination_number": 5.39, "oxygen_bond_angstrom": 2.494, "share_of_its_oxygens_on_Si": 0.5, "share_of_its_oxygens_on_Hf": 0.53}, "Ce": {"effective_coordination_number": 4.93, "oxygen_bond_angstrom": 2.225, "share_of_its_oxygens_on_Si": 0.44, "share_of_its_oxygens_on_Hf": 0.56}}, "Si_O_Si_bridges": 40, "oxygens_on_one_Si": 16, "O_O_bonds": 0}, "structure_from_the_learned_potentials": {"cell_angstrom": [10.5, 10.5, 30.0], "elements": "Si O O O O O O Si O Si O O Si O Si Si O O O O O O O Si O Si Si Si O Si O O Si O Si O O O Si Si O O O O O O Si Si O O O O O O Si Si O O O O O Si Si O O O O Si O Si O Si O Hf Hf O Hf Hf Hf O O Hf Hf O O Hf Hf O Hf O O O O O O O Hf O Hf Hf O O O Hf O O O O O O Hf O O Hf O O O Hf O O O Hf O O O Hf O Hf O O O O O O O Hf Hf O Hf Hf O O O O Ac Ce Ce O O O O Ac Ac Ac O O O O O O O Ac Ac O O", "tags": "000101010101000101100110101010011100000101101001111000110010110010111110122221212221221211212122211112212211221111111222222112211121212112212111111111111111111111111", "positions_angstrom": [[4.192, 7.309, 6.38], [10.113, 2.678, 7.056], [5.676, 0.878, 5.258], [7.672, 5.094, 10.18], [7.445, 2.252, 6.764], [1.818, 2.067, 11.058], [2.158, 2.069, 6.535], [1.858, 1.298, 12.52], [2.629, 6.923, 6.153], [4.517, 0.292, 13.67], [1.363, 6.406, 8.481], [5.8, 4.177, 11.706], [7.486, 5.762, 8.714], [6.693, 7.176, 8.601], [5.198, 10.013, 6.077], [8.315, 0.276, 9.917], [8.448, 8.192, 6.514], [7.52, 5.951, 12.815], [7.611, 4.915, 16.407], [10.499, 6.681, 6.113], [5.989, 3.708, 5.39], [3.864, 3.406, 10.106], [0.46, 8.571, 10.216], [3.377, 1.341, 7.33], [2.131, 6.751, 10.875], [1.363, 6.176, 6.853], [0.049, 9.451, 11.543], [5.959, 2.256, 6.14], [7.827, 9.47, 15.962], [1.162, 3.162, 7.216], [6.44, 9.789, 7.098], [8.234, 3.521, 12.23], [0.819, 6.978, 9.933], [9.551, 0.146, 10.966], [8.837, 1.728, 7.361], [5.156, 6.067, 6.021], [8.263, 9.516, 8.917], [6.666, 4.734, 7.76], [5.213, 7.354, 9.218], [2.082, 5.872, 12.228], [4.788, 8.552, 5.474], [9.5, 4.756, 18.98], [4.808, 5.933, 9.944], [4.737, 2.256, 7.24], [6.87, 0.292, 10.644], [1.644, 3.34, 8.772], [6.424, 5.077, 6.166], [6.025, 9.55, 11.362], [7.034, 8.8, 12.35], [6.306, 7.002, 15.289], [1.022, 4.702, 12.317], [8.926, 6.031, 8.031], [8.643, 1.626, 8.968], [3.774, 10.405, 6.746], [0.801, 2.806, 14.92], [7.308, 4.771, 11.775], [4.245, 7.67, 7.978], [7.83, 5.786, 5.666], [5.31, 8.574, 10.26], [1.404, 4.589, 6.53], [3.517, 3.09, 17.982], [6.674, 6.234, 16.68], [8.938, 6.659, 6.52], [8.978, 0.225, 6.748], [10.023, 8.657, 12.829], [2.813, 1.052, 8.828], [10.142, 6.035, 10.397], [2.646, 2.427, 9.721], [9.746, 3.157, 15.273], [4.488, 4.683, 10.927], [1.364, 10.273, 12.202], [8.029, 9.513, 7.306], [5.163, 5.688, 17.237], [9.556, 1.512, 24.315], [4.308, 9.346, 23.214], [0.81, 7.907, 24.739], [6.057, 1.511, 24.316], [0.99, 0.854, 17.684], [9.556, 6.762, 24.314], [5.096, 6.744, 19.806], [2.558, 8.229, 22.922], [7.806, 9.349, 23.217], [2.558, 6.759, 24.311], [3.503, 1.581, 20.406], [0.804, 5.466, 24.681], [0.807, 4.095, 23.213], [9.68, 3.36, 20.382], [7.802, 5.468, 24.688], [2.747, 10.139, 20.422], [10.322, 7.154, 17.995], [7.808, 2.661, 24.741], [4.548, 9.54, 21.01], [6.058, 2.981, 22.926], [8.712, 1.623, 20.331], [7.808, 7.91, 24.742], [4.306, 7.907, 24.74], [7.806, 4.098, 23.216], [7.384, 7.208, 17.793], [9.376, 6.66, 19.73], [3.67, 7.092, 18.202], [7.504, 6.699, 20.504], [2.557, 2.979, 22.921], [4.305, 2.658, 24.74], [2.223, 6.37, 20.832], [7.802, 0.219, 24.69], [9.545, 0.26, 22.73], [5.008, 8.512, 17.885], [2.503, 10.463, 18.467], [0.81, 2.657, 24.739], [2.553, 0.255, 22.729], [2.665, 3.283, 19.796], [0.83, 2.435, 19.075], [4.198, 4.294, 21.078], [9.32, 8.795, 17.243], [9.787, 0.093, 18.425], [2.706, 8.009, 19.77], [6.332, 1.825, 16.903], [0.808, 9.345, 23.213], [9.556, 8.233, 22.926], [6.052, 0.258, 22.73], [0.804, 0.216, 24.683], [4.307, 4.096, 23.213], [2.554, 5.504, 22.728], [7.869, 4.075, 21.135], [1.005, 4.068, 21.073], [6.057, 6.759, 24.315], [6.051, 5.508, 22.728], [6.094, 5.163, 20.594], [6.12, 3.707, 19.203], [0.404, 6.881, 20.901], [4.308, 0.216, 24.685], [7.578, 9.58, 21.121], [6.058, 8.232, 22.926], [0.785, 9.774, 21.023], [9.545, 5.508, 22.729], [5.316, 3.48, 17.391], [6.521, 8.319, 19.537], [9.557, 2.983, 22.926], [2.557, 1.51, 24.313], [9.386, 10.248, 20.427], [4.307, 5.465, 24.684], [9.597, 7.394, 15.452], [2.564, 5.41, 19.14], [4.786, 10.155, 12.193], [1.666, 8.763, 14.753], [8.046, 7.818, 13.959], [5.899, 10.176, 16.611], [1.637, 4.182, 15.161], [0.781, 2.111, 13.401], [0.446, 9.675, 16.473], [8.749, 8.588, 19.286], [10.127, 3.792, 10.792], [7.331, 2.854, 14.687], [6.085, 1.285, 20.501], [2.176, 6.791, 13.534], [6.59, 10.237, 18.722], [1.379, 1.685, 15.923], [2.695, 7.062, 16.43], [3.954, 9.76, 14.79], [5.855, 0.933, 14.289], [5.258, 3.744, 15.339], [3.778, 5.476, 14.916], [10.245, 5.261, 16.59], [3.273, 1.334, 13.268], [3.572, 5.122, 12.195]]}, "structure_after_r2SCAN": {"cell_angstrom": [10.5, 10.5, 30.0], "elements": "Si O O O O O O Si O Si O O Si O Si Si O O O O O O O Si O Si Si Si O Si O O Si O Si O O O Si Si O O O O O O Si Si O O O O O O Si Si O O O O O Si Si O O O O Si O Si O Si O Hf Hf O Hf Hf Hf O O Hf Hf O O Hf Hf O Hf O O O O O O O Hf O Hf Hf O O O Hf O O O O O O Hf O O Hf O O O Hf O O O Hf O O O Hf O Hf O O O O O O O Hf Hf O Hf Hf O O O O Ac Ce Ce O O O O Ac Ac Ac O O O O O O O Ac Ac O O", "tags": "000101010101000101100110101010011100000101101001111000110010110010111110122221212221221211212122211112212211221111111222222112211121212112212111111111111111111111111", "positions_angstrom": [[4.192, 7.309, 6.38], [10.113, 2.678, 7.056], [5.676, 0.878, 5.258], [7.707, 5.046, 10.136], [7.445, 2.252, 6.764], [1.682, 1.923, 10.973], [2.158, 2.069, 6.535], [1.633, 1.226, 12.46], [2.629, 6.923, 6.153], [4.239, 0.22, 13.529], [1.363, 6.406, 8.481], [5.842, 4.052, 11.588], [7.486, 5.762, 8.714], [6.693, 7.176, 8.601], [5.198, 10.013, 6.077], [8.228, 0.286, 9.902], [8.448, 8.192, 6.514], [7.246, 6.174, 12.557], [7.142, 4.768, 16.305], [10.499, 6.681, 6.113], [5.989, 3.708, 5.39], [3.791, 3.388, 10.182], [0.328, 8.533, 10.194], [3.377, 1.341, 7.33], [2.169, 6.84, 10.806], [1.363, 6.176, 6.853], [-0.115, 9.382, 11.53], [5.959, 2.256, 6.14], [7.566, 9.363, 15.808], [1.162, 3.162, 7.216], [6.44, 9.789, 7.098], [8.241, 3.721, 12.358], [0.795, 6.963, 9.935], [9.408, 0.123, 11.0], [8.837, 1.728, 7.361], [5.156, 6.067, 6.021], [8.263, 9.516, 8.917], [6.666, 4.734, 7.76], [5.213, 7.354, 9.218], [2.17, 5.857, 12.079], [4.788, 8.552, 5.474], [9.128, 4.575, 18.906], [4.843, 5.888, 9.87], [4.737, 2.256, 7.24], [6.731, 0.371, 10.51], [1.644, 3.34, 8.772], [6.424, 5.077, 6.166], [5.856, 9.673, 11.291], [6.842, 9.06, 12.374], [6.043, 6.99, 15.146], [1.365, 4.49, 12.04], [8.926, 6.031, 8.031], [8.643, 1.626, 8.968], [3.774, 10.405, 6.746], [0.337, 2.459, 14.831], [7.266, 4.842, 11.726], [4.245, 7.67, 7.978], [7.83, 5.786, 5.666], [5.266, 8.587, 10.228], [1.404, 4.589, 6.53], [3.248, 3.018, 17.741], [6.274, 6.158, 16.516], [8.938, 6.659, 6.52], [8.978, 0.225, 6.748], [9.822, 8.575, 12.784], [2.813, 1.052, 8.828], [10.192, 5.962, 10.448], [2.599, 2.406, 9.744], [9.293, 2.636, 15.279], [4.522, 4.673, 10.907], [1.209, 10.177, 12.191], [8.029, 9.513, 7.306], [4.773, 5.59, 17.043], [9.268, 1.312, 24.133], [4.02, 9.146, 23.032], [0.521, 7.706, 24.557], [5.769, 1.31, 24.134], [0.611, 0.614, 17.482], [9.268, 6.562, 24.132], [4.739, 6.559, 19.667], [2.27, 8.029, 22.74], [7.518, 9.148, 23.036], [2.269, 6.558, 24.129], [3.206, 1.391, 20.148], [0.516, 5.266, 24.499], [0.519, 3.895, 23.031], [9.378, 3.145, 20.239], [7.514, 5.268, 24.506], [2.467, 9.934, 20.202], [9.934, 6.899, 17.914], [7.52, 2.46, 24.559], [4.326, 9.336, 20.747], [5.769, 2.781, 22.744], [8.424, 1.418, 20.169], [7.52, 7.71, 24.56], [4.018, 7.707, 24.558], [7.517, 3.898, 23.034], [6.971, 7.133, 17.64], [9.1, 6.468, 19.701], [3.326, 6.931, 18.016], [7.164, 6.525, 20.358], [2.269, 2.778, 22.739], [4.017, 2.457, 24.558], [2.014, 6.187, 20.664], [7.514, 0.019, 24.508], [9.257, 0.059, 22.548], [4.582, 8.431, 17.748], [2.131, 10.272, 18.276], [0.521, 2.457, 24.557], [2.264, 0.054, 22.547], [2.345, 3.094, 19.546], [0.518, 2.264, 18.817], [3.899, 4.087, 20.893], [8.956, 8.566, 17.177], [9.435, -0.108, 18.29], [2.389, 7.849, 19.608], [5.938, 1.599, 16.807], [0.519, 9.145, 23.031], [9.268, 8.033, 22.744], [5.764, 0.058, 22.548], [0.516, 0.016, 24.501], [4.019, 3.896, 23.031], [2.265, 5.304, 22.546], [7.552, 3.859, 20.976], [0.715, 3.814, 20.896], [5.769, 6.559, 24.133], [5.763, 5.307, 22.546], [5.782, 4.982, 20.418], [5.856, 3.571, 19.014], [0.193, 6.67, 20.793], [4.019, 0.016, 24.504], [7.262, 9.416, 20.965], [5.77, 8.032, 22.744], [0.512, 9.618, 20.842], [9.256, 5.308, 22.547], [5.083, 3.347, 17.201], [6.139, 8.167, 19.49], [9.268, 2.783, 22.744], [2.269, 1.309, 24.131], [9.094, 10.044, 20.277], [4.018, 5.265, 24.502], [9.157, 7.184, 15.382], [2.262, 5.233, 18.966], [4.524, 10.292, 11.965], [1.402, 8.632, 14.649], [7.766, 7.855, 13.916], [5.599, 9.959, 16.485], [1.028, 3.889, 15.142], [0.438, 2.043, 13.202], [0.097, 9.382, 16.401], [8.475, 8.362, 19.223], [10.099, 3.682, 10.851], [6.976, 2.682, 14.443], [5.819, 1.151, 20.316], [1.96, 6.652, 13.442], [6.365, 9.999, 18.526], [1.073, 1.262, 15.621], [2.309, 6.9, 16.303], [3.692, 9.618, 14.567], [5.606, 0.761, 14.156], [4.93, 3.568, 15.163], [3.144, 5.048, 14.925], [9.676, 5.006, 16.519], [3.018, 1.335, 13.254], [3.736, 5.295, 12.173]]}, "run_times": ["melt and quench of 2 cells with the learned potential PET-MAD, 64 runs (165 atoms): 2,107 to 7,137 s each on 4 vCPUs (AMD EPYC, Intel Xeon).", "r²SCAN relaxation, 128 runs (165 atoms): 450 to 18,720 s each on 16 vCPUs (AMD EPYC, Intel Xeon).", "HSE06 single point, 4 runs (165 atoms): 809 to 3,202 s each on 16 vCPUs (AMD EPYC, Intel Xeon)."]}